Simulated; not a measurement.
{"material": "amorphous SiO₂/largely crystalline HfO₂ with an oxide layer of Zr, at 10.9×10¹⁴ cations/cm²", "family": "thinner and thicker dipole layers between amorphous silica and largely crystalline hafnia", "design": {"dopant": "Zr", "codopant": null, "share": 50, "cations": 12}, "added_cations_1e14_per_cm2": {"Zr": 10.88}, "method": "Learned potentials made this structure. NEP89 quenched the two films, and PET-MAD relaxed them, and then, with every mass set to 25 u, melted the middle of the stack at 5000 K, held it at 3200 K for 4.5 ps, cooled it to 1400 K in 9 ps and then to 100 K, and relaxed it. r²SCAN at 500 eV (PAW, Γ point, dipole correction) then relaxed it for up to 12 steps, towards 0.12 eV/Å. Atoms tagged 0 stayed where the potentials put them, and those tagged 2 moved as one body. The undoped stacks' and crystalline oxides' values were calculated beforehand in the DFT code, with the same PAW files. A threshold shift is the vacuum step of a blank, which is the same stack with a layer of HfO₂, less this stack's. The blank's layer has as many cations as this one. What HSE06 adds to the blank is taken from a blank with eight. No cell was tested for whether bonds still join the silica to the hafnia.", "check_against_measurements": "At this dose the method failed its check. With La, Al and Y, mean shifts from the blank were 0.37 V off, where predicting no shift gives 0.29, though the three came out in the measured order. From the stack with no layer, which wasn't the check's zero, they were 0.20 V off. The measured values were interpolated or scaled from other doses, and the other elements and quantities are unchecked at this one. No measured shift was compared for Zr.", "limits": "There is no silicon channel, gate metal or fixed charge, and the layer was put at the interface by hand. The potentials have no explicit long-range electrostatics. PET-MAD's energies favour large dipoles more than r²SCAN's do, so it probably exaggerates differences between layers. The slab's free faces can set its gap. The melt's height is fixed by an assumed volume for each oxide, which the added thickness mostly repeats.", "note": "This is one small glass. Its step scatters from glass to glass by 0.6 to 1.2 V, depending on the layer, so only the mean of many is a prediction. A state's shares are as the DFT code divides it among the atoms, and another division would give other shares.", "zero_of_the_shifts": "The blank only adds HfO₂ to HfO₂, which should shift nothing, yet its vacuum step lies 0.41 ± 0.05 V from that of the stack with no layer, for an unknown cause. So the zero of these shifts is unsure by about that much, and those from the blank were mostly more negative than the measured ones. This layer's mean shift is negative from the blank and positive from the stack with no layer, so the calculation doesn't show which way it moves a threshold.", "threshold_shift_of_all_cells_V": {"mean": -0.118, "standard_error": 0.066, "cells": 128, "mean_from_the_stack_with_no_layer": 0.292}, "r2SCAN": {"vacuum_step_hafnia_less_silica_eV": -0.853, "slab_gap_eV": 3.699, "highest_filled_state_shares": {"O": 0.95, "Si": 0.0, "Hf": 0.05, "Zr": 0.0}, "lowest_empty_state_shares": {"O": 0.34, "Si": 0.0, "Hf": 0.13, "Zr": 0.53}, "threshold_shift_V": -0.993, "largest_force_left_eV_per_angstrom": 0.109, "dopants": {"Zr": {"effective_coordination_number": 5.25, "oxygen_bond_angstrom": 2.076, "share_of_its_oxygens_on_Si": 0.3, "share_of_its_oxygens_on_Hf": 0.45}}, "Si_O_Si_bridges": 42, "oxygens_on_one_Si": 12, "O_O_bonds": 0}, "structure_from_the_learned_potentials": {"cell_angstrom": [10.5, 10.5, 31.0], "elements": "O O Si O O O O Si Si O O Si O O O Si O O Si Si Si O O Si O O O Si O O Si Si O O O O O Si Si O O O Si Si O O Si O O Si O O O O O O O O O Si O Si Si O O O O Si Si O O Si O Hf O Hf O Hf Hf O O Hf Hf O O O O Hf O O O O O O O Hf O Hf O Hf O Hf O O Hf O O Hf O O O Hf O Hf O O O O O Hf O O O Hf O O O O Hf Hf O Hf Hf Hf O O O Hf O O O O O Hf O O O O Zr Zr O O O O O O Zr O O O O O Zr O Zr Zr Zr Zr Zr O Zr O Zr O O O O Zr O O", "tags": "011101000101001110010010000011001100010010101110111010100001101011110111112211121121222211222112111112122111222222221111121112121221121222211222111111111111111111111111111111111111", "positions_angstrom": [[2.293, 9.936, 7.456], [6.411, 0.304, 11.144], [5.432, 7.917, 12.226], [5.65, 7.608, 10.638], [10.026, 10.475, 7.662], [4.06, 8.328, 15.803], [7.614, 9.796, 6.353], [3.198, 8.731, 6.862], [0.568, 2.601, 8.929], [9.038, 0.929, 11.852], [9.346, 1.275, 5.565], [4.848, 0.226, 11.783], [1.461, 1.271, 8.937], [9.196, 4.045, 5.696], [7.205, 5.116, 13.503], [6.592, 6.424, 10.008], [4.638, 9.305, 12.456], [6.15, 9.936, 8.508], [1.002, 10.329, 8.356], [6.67, 4.238, 12.258], [3.392, 6.002, 7.738], [3.493, 7.612, 8.015], [1.962, 6.042, 13.243], [0.441, 7.893, 6.062], [5.853, 1.203, 6.547], [0.282, 7.858, 7.703], [1.754, 5.787, 7.805], [6.083, 5.442, 7.004], [9.848, 8.537, 11.461], [4.242, 0.396, 10.258], [0.398, 6.431, 8.514], [9.341, 2.633, 6.485], [8.134, 6.91, 10.192], [3.569, 3.173, 10.984], [2.081, 8.043, 5.79], [0.166, 2.857, 7.387], [4.703, 9.292, 6.38], [2.952, 4.286, 9.991], [6.062, 10.117, 6.892], [10.09, 9.16, 5.48], [5.631, 8.376, 18.057], [6.029, 2.026, 9.007], [4.579, 9.147, 17.088], [9.2, 10.286, 6.256], [0.956, 9.456, 9.708], [1.51, 3.784, 9.506], [0.9, 9.143, 11.268], [9.614, 5.577, 7.918], [10.256, 3.318, 12.453], [3.839, 2.904, 12.564], [9.776, 2.569, 9.936], [6.267, 6.156, 8.447], [4.236, 6.904, 12.752], [4.55, 5.86, 6.537], [4.258, 1.315, 12.826], [10.116, 6.56, 5.55], [7.469, 5.895, 6.23], [5.995, 3.833, 7.008], [8.076, 2.392, 7.465], [5.757, 0.551, 9.62], [2.086, 8.065, 11.542], [9.087, 5.544, 6.341], [9.238, 2.499, 11.492], [3.85, 4.76, 8.708], [1.074, 10.292, 12.374], [2.837, 5.672, 10.806], [6.898, 8.001, 12.951], [2.759, 6.698, 12.012], [6.465, 2.39, 7.49], [6.294, 5.14, 10.947], [0.239, 6.516, 10.094], [9.496, 6.976, 11.055], [6.5, 7.126, 21.52], [8.168, 0.567, 21.374], [4.669, 0.523, 23.51], [8.161, 1.785, 25.089], [0.969, 9.684, 19.389], [1.039, 5.626, 21.408], [4.884, 4.512, 16.924], [6.407, 2.936, 25.518], [4.708, 10.006, 19.852], [6.242, 8.573, 20.02], [9.907, 4.371, 23.987], [6.511, 4.579, 21.813], [4.668, 5.773, 23.504], [9.914, 0.495, 25.463], [1.158, 0.528, 23.506], [4.663, 7.033, 25.086], [6.4, 1.806, 20.855], [8.247, 7.029, 16.163], [9.917, 8.186, 25.516], [8.164, 8.501, 23.703], [4.666, 8.5, 23.698], [6.392, 9.852, 21.841], [8.259, 4.662, 19.794], [4.662, 1.785, 25.089], [2.369, 2.176, 17.773], [4.829, 5.848, 21.441], [7.959, 7.268, 19.544], [6.524, 3.379, 19.566], [6.639, 0.294, 13.848], [1.159, 1.786, 25.088], [1.193, 4.249, 19.747], [1.158, 3.252, 23.696], [1.16, 7.036, 25.083], [3.048, 9.74, 21.781], [9.26, 8.623, 14.198], [1.253, 5.851, 18.228], [6.418, 0.495, 25.461], [4.661, 3.247, 23.694], [2.91, 5.743, 25.448], [9.914, 9.623, 23.99], [8.157, 5.779, 23.506], [2.91, 4.366, 23.984], [8.158, 3.252, 23.698], [1.152, 5.776, 23.503], [5.008, 2.826, 18.309], [2.927, 4.973, 21.837], [3.094, 4.891, 17.829], [9.741, 8.652, 19.99], [3.136, 9.512, 17.929], [2.911, 8.183, 25.514], [3.38, 2.027, 20.812], [4.681, 0.688, 21.43], [9.884, 4.609, 21.894], [6.412, 5.743, 25.462], [9.667, 9.702, 21.751], [6.411, 8.185, 25.52], [2.921, 8.874, 20.004], [6.417, 9.618, 23.992], [8.169, 0.528, 23.507], [9.701, 3.116, 19.228], [8.17, 5.92, 21.4], [6.41, 4.37, 23.989], [9.392, 0.654, 14.533], [9.909, 2.937, 25.516], [2.911, 0.494, 25.456], [8.163, 7.033, 25.09], [2.91, 2.935, 25.514], [10.339, 1.671, 17.848], [9.365, 1.993, 20.767], [1.163, 8.503, 23.692], [9.908, 5.744, 25.458], [2.914, 9.619, 23.989], [5.223, 0.055, 16.548], [1.693, 7.043, 16.709], [7.332, 2.344, 15.711], [7.748, 3.168, 11.707], [0.78, 10.186, 14.356], [10.343, 7.791, 16.031], [9.475, 6.12, 12.401], [2.564, 3.164, 13.514], [4.366, 2.911, 15.66], [6.583, 5.044, 17.769], [1.729, 6.957, 19.88], [9.955, 7.046, 21.21], [1.438, 0.278, 17.651], [10.004, 4.826, 17.813], [0.111, 3.059, 15.272], [1.941, 4.81, 15.436], [1.952, 0.827, 15.533], [0.082, 9.782, 16.502], [2.312, 2.888, 15.738], [1.396, 8.349, 14.611], [8.319, 6.053, 17.957], [9.22, 1.925, 16.104], [3.218, 3.302, 19.367], [2.973, 6.78, 15.112], [0.546, 4.596, 13.779], [10.048, 5.969, 14.852], [8.239, 10.081, 13.049], [8.034, 9.791, 19.752], [8.246, 6.698, 14.067], [4.796, 4.583, 19.927], [4.326, 7.484, 20.357], [4.614, 5.737, 15.458], [7.993, 2.621, 18.336], [5.72, 1.376, 15.237], [10.112, 7.405, 18.12], [5.293, 3.587, 12.86]]}, "structure_after_r2SCAN": {"cell_angstrom": [10.5, 10.5, 31.0], "elements": "O O Si O O O O Si Si O O Si O O O Si O O Si Si Si O O Si O O O Si O O Si Si O O O O O Si Si O O O Si Si O O Si O O Si O O O O O O O O O Si O Si Si O O O O Si Si O O Si O Hf O Hf O Hf Hf O O Hf Hf O O O O Hf O O O O O O O Hf O Hf O Hf O Hf O O Hf O O Hf O O O Hf O Hf O O O O O Hf O O O Hf O O O O Hf Hf O Hf Hf Hf O O O Hf O O O O O Hf O O O O Zr Zr O O O O O O Zr O O O O O Zr O Zr Zr Zr Zr Zr O Zr O Zr O O O O Zr O O", "tags": "011101000101001110010010000011001100010010101110111010100001101011110111112211121121222211222112111112122111222222221111121112121221121222211222111111111111111111111111111111111111", "positions_angstrom": [[2.293, 9.936, 7.456], [6.514, 0.292, 11.085], [5.499, 7.898, 12.237], [5.658, 7.607, 10.639], [10.026, 10.475, 7.662], [4.479, 8.166, 15.531], [7.614, 9.796, 6.353], [3.198, 8.731, 6.862], [0.568, 2.601, 8.929], [9.166, 0.917, 11.894], [9.346, 1.275, 5.565], [4.998, 0.212, 11.799], [1.461, 1.271, 8.937], [9.196, 4.045, 5.696], [7.32, 4.971, 13.573], [6.652, 6.489, 9.98], [4.732, 9.299, 12.469], [6.15, 9.936, 8.508], [1.002, 10.329, 8.356], [6.779, 4.237, 12.242], [3.392, 6.002, 7.738], [3.493, 7.612, 8.015], [2.124, 5.86, 13.262], [0.441, 7.893, 6.062], [5.853, 1.203, 6.547], [0.282, 7.858, 7.703], [1.754, 5.787, 7.805], [6.083, 5.442, 7.004], [9.865, 8.603, 11.436], [4.297, 0.391, 10.309], [0.398, 6.431, 8.514], [9.341, 2.633, 6.485], [8.152, 7.119, 10.02], [3.546, 3.139, 10.98], [2.081, 8.043, 5.79], [0.166, 2.857, 7.387], [4.703, 9.292, 6.38], [2.957, 4.268, 9.989], [6.062, 10.117, 6.892], [10.09, 9.16, 5.48], [6.004, 7.947, 17.796], [6.029, 2.026, 9.007], [4.994, 8.854, 16.903], [9.2, 10.286, 6.256], [1.018, 9.442, 9.702], [1.505, 3.79, 9.503], [0.951, 9.133, 11.262], [9.614, 5.577, 7.918], [10.314, 3.326, 12.409], [3.938, 2.893, 12.544], [9.774, 2.548, 9.92], [6.267, 6.156, 8.447], [4.272, 6.9, 12.75], [4.55, 5.86, 6.537], [4.447, 1.335, 12.828], [10.116, 6.56, 5.55], [7.469, 5.895, 6.23], [5.995, 3.833, 7.008], [8.076, 2.392, 7.465], [5.781, 0.55, 9.619], [2.064, 7.99, 11.573], [9.087, 5.544, 6.341], [9.284, 2.475, 11.487], [3.85, 4.76, 8.708], [1.15, 10.272, 12.371], [2.871, 5.67, 10.778], [6.952, 7.885, 12.963], [2.783, 6.642, 12.025], [6.465, 2.39, 7.49], [6.527, 5.209, 10.955], [0.238, 6.555, 10.082], [9.46, 7.069, 10.966], [6.935, 6.688, 21.291], [8.589, 0.09, 21.092], [5.123, 0.041, 23.213], [8.615, 1.302, 24.792], [1.393, 9.25, 19.198], [1.489, 5.219, 21.091], [5.307, 4.152, 16.727], [6.861, 2.454, 25.221], [5.152, 9.565, 19.579], [6.663, 8.127, 19.757], [10.361, 3.888, 23.69], [6.953, 4.124, 21.536], [5.122, 5.29, 23.208], [10.368, 0.012, 25.166], [1.612, 0.046, 23.209], [5.117, 6.55, 24.789], [6.844, 1.335, 20.555], [8.534, 6.849, 16.082], [10.371, 7.703, 25.219], [8.618, 8.018, 23.406], [5.12, 8.017, 23.401], [6.835, 9.384, 21.552], [8.669, 4.234, 19.538], [5.116, 1.303, 24.792], [2.787, 1.813, 17.766], [5.295, 5.425, 21.169], [8.373, 6.828, 19.339], [6.961, 2.917, 19.285], [6.789, 0.144, 13.712], [1.613, 1.303, 24.791], [1.583, 3.847, 19.462], [1.612, 2.77, 23.399], [1.614, 6.554, 24.786], [3.497, 9.266, 21.494], [9.47, 8.477, 14.16], [1.649, 5.428, 17.782], [6.872, 0.012, 25.164], [5.115, 2.764, 23.397], [3.364, 5.261, 25.151], [10.368, 9.14, 23.693], [8.611, 5.296, 23.209], [3.364, 3.884, 23.687], [8.612, 2.769, 23.401], [1.607, 5.294, 23.206], [5.432, 2.43, 18.066], [3.387, 4.458, 21.451], [3.491, 4.402, 17.613], [10.174, 8.2, 19.728], [3.542, 9.187, 17.722], [3.365, 7.7, 25.217], [3.844, 1.615, 20.619], [5.124, 0.229, 21.147], [10.352, 4.131, 21.544], [6.866, 5.261, 25.165], [10.092, 9.238, 21.473], [6.865, 7.702, 25.223], [3.344, 8.409, 19.716], [6.871, 9.136, 23.695], [8.623, 0.045, 23.21], [10.197, 2.811, 19.164], [8.602, 5.49, 21.135], [6.864, 3.887, 23.692], [9.539, 0.472, 14.615], [10.363, 2.454, 25.219], [3.365, 0.011, 25.16], [8.617, 6.55, 24.793], [3.364, 2.452, 25.217], [10.778, 1.419, 17.712], [9.769, 1.541, 20.538], [1.617, 8.02, 23.395], [10.362, 5.262, 25.161], [3.368, 9.136, 23.692], [5.683, -0.223, 16.507], [2.106, 6.963, 16.594], [7.484, 2.244, 15.592], [7.784, 3.098, 11.698], [0.991, 10.071, 14.363], [10.639, 7.577, 15.856], [9.318, 6.172, 12.249], [2.698, 3.12, 13.554], [4.566, 2.662, 15.486], [7.053, 4.626, 17.481], [2.182, 6.506, 19.56], [10.396, 6.597, 20.956], [1.808, -0.033, 17.558], [10.368, 4.396, 17.54], [0.402, 2.771, 15.212], [2.037, 4.648, 15.634], [2.27, 0.635, 15.489], [0.397, 9.513, 16.439], [2.558, 2.692, 15.854], [1.641, 8.232, 14.474], [8.728, 5.667, 17.717], [9.387, 1.821, 16.153], [3.653, 2.995, 19.286], [3.318, 6.636, 14.993], [0.782, 4.314, 13.833], [10.244, 5.795, 14.672], [8.487, 9.994, 13.066], [8.479, 9.349, 19.453], [8.353, 6.596, 14.008], [5.315, 4.239, 19.597], [4.773, 7.042, 20.095], [4.839, 5.483, 15.392], [8.464, 2.228, 18.071], [5.943, 1.149, 15.176], [10.503, 6.963, 17.894], [5.328, 3.69, 12.738]]}, "run_times": ["melt and quench of 2 cells with the learned potential PET-MAD, 64 runs (180 atoms): 3,702 to 5,894 s each on 4 vCPUs (AMD EPYC, Intel Xeon).", "r²SCAN relaxation, 128 runs (180 atoms): 91 to 1,520 s each on 16 vCPUs (AMD EPYC, Intel Xeon).", "HSE06 single point, 4 runs (180 atoms): 464 to 622 s each on 16 vCPUs (AMD EPYC)."]}